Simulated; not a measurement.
{"material": "amorphous SiO₂/largely crystalline HfO₂ with an oxide layer of 75% Nb and 25% Ca", "family": "dipole layers between amorphous silica and largely crystalline hafnia", "design": {"dopant": "Ca", "codopant": "Nb", "share": 75}, "added_cations_1e14_per_cm2": {"Ca": 1.81, "Nb": 5.44}, "method": "Learned potentials made this structure. NEP89 quenched the two films, and PET-MAD relaxed them, and then, with every mass set to 25 u, melted the middle of the stack at 5000 K, held it at 3200 K for 4.5 ps, cooled it to 1400 K in 9 ps and then to 100 K, and relaxed it. r²SCAN at 500 eV (PAW, Γ point, dipole correction) then relaxed it for up to 12 steps, towards 0.12 eV/Å. Atoms tagged 0 stayed where the potentials put them, and those tagged 2 moved as one body. The undoped stacks' and crystalline oxides' values were calculated beforehand in the DFT code, with the same PAW files. A threshold shift is the vacuum step of a blank, which is the same stack with a layer of HfO₂, less this stack's.", "check_against_measurements": "This method missed its check: for six elements, differences between mean shifts were 0.32 V off, where 0.25 was allowed and predicting no change gives 0.44. That supports a large change's direction, and not its size. The other quantities are unchecked. No measured shift was compared for Ca. No measured shift was compared for Nb.", "limits": "There is no silicon channel, gate metal or fixed charge, and the layer was put at the interface by hand. The potentials have no explicit long-range electrostatics. PET-MAD's energies favour large dipoles more than r²SCAN's do, so it probably exaggerates differences between layers. The slab's free faces can set its gap. The melt's height is fixed by an assumed volume for each oxide, which the added thickness mostly repeats.", "note": "This is one small glass. Its step scatters from glass to glass by 0.6 to 1.2 V, depending on the layer, so only the mean of many is a prediction. A state's shares are as the DFT code divides it among the atoms, and another division would give other shares.", "zero_of_the_shifts": "The blank only adds HfO₂ to HfO₂, which should shift nothing, yet its vacuum step lies 0.26 ± 0.05 V from that of the stack with no layer, for an unknown cause. So the zero of these shifts is unsure by about that much, and those from the blank were mostly more negative than the measured ones.", "threshold_shift_of_all_cells_V": {"mean": -0.289, "standard_error": 0.073, "cells": 126, "mean_from_the_stack_with_no_layer": -0.029}, "r2SCAN": {"vacuum_step_hafnia_less_silica_eV": -1.012, "slab_gap_eV": 3.355, "highest_filled_state_shares": {"O": 0.94, "Si": 0.0, "Hf": 0.05, "Ca": 0.01, "Nb": 0.01}, "lowest_empty_state_shares": {"O": 0.29, "Si": 0.01, "Hf": 0.02, "Ca": 0.0, "Nb": 0.68}, "threshold_shift_V": -0.416, "largest_force_left_eV_per_angstrom": 0.116, "dopants": {"Ca": {"effective_coordination_number": 5.53, "oxygen_bond_angstrom": 2.394, "share_of_its_oxygens_on_Si": 0.33, "share_of_its_oxygens_on_Hf": 0.33}, "Nb": {"effective_coordination_number": 4.61, "oxygen_bond_angstrom": 1.921, "share_of_its_oxygens_on_Si": 0.25, "share_of_its_oxygens_on_Hf": 0.42}}, "Si_O_Si_bridges": 45, "oxygens_on_one_Si": 6, "O_O_bonds": 0}, "structure_from_the_learned_potentials": {"cell_angstrom": [10.5, 10.5, 30.0], "elements": "O Si Si Si O O O Si O O O Si Si O Si O Si Si Si O Si O O Si O O O Si Si O O O O O Si O O Si O O Si O O O O Si O O Si O O O O Si O Si O O O Si Si O O Si O O O O O O O O O O O O O O O Hf O O O Hf O O O Hf O O Hf O Hf O O O O Hf O O O Hf O O Hf O O Hf Hf Hf O O O Hf O Hf O O O O O Hf Hf Hf Hf O O O Hf Hf O O Hf O O O Hf Hf Hf O Hf O O O O O O O Ca O Nb O O Nb Nb O O Nb O O O Ca Nb O O Nb O O O", "tags": "0011110000011011100100011010011000111010011111001101010011111000110111101221211111121212122121112112222112212112212122121212211112221222112122211111111111111111111111111", "positions_angstrom": [[3.377, 3.662, 6.145], [4.443, 4.417, 7.129], [7.288, 6.721, 9.241], [2.452, 0.471, 13.877], [8.111, 7.195, 13.027], [3.095, 9.4, 18.573], [4.053, 10.207, 8.594], [3.452, 9.07, 7.591], [10.32, 10.194, 5.959], [0.429, 7.787, 7.242], [9.6, 4.135, 7.457], [3.733, 9.081, 12.108], [5.226, 10.395, 9.708], [0.727, 4.237, 5.501], [6.237, 2.441, 11.11], [5.551, 1.45, 10.04], [1.077, 7.941, 11.527], [1.226, 7.245, 8.59], [0.24, 4.218, 8.575], [3.8, 5.158, 13.359], [5.361, 7.169, 7.074], [0.87, 9.965, 8.414], [9.397, 2.346, 5.468], [8.786, 8.65, 12.856], [0.861, 1.262, 10.217], [4.699, 8.564, 6.687], [7.821, 2.75, 10.847], [9.644, 3.925, 5.87], [10.428, 0.563, 9.089], [2.238, 9.075, 11.494], [9.137, 10.46, 9.773], [4.219, 6.012, 7.006], [7.773, 5.666, 8.101], [6.551, 6.678, 6.081], [1.356, 2.211, 11.438], [5.149, 3.701, 11.079], [9.993, 3.91, 9.934], [0.819, 9.331, 6.914], [6.083, 2.118, 12.687], [2.749, 7.837, 8.429], [1.814, 3.294, 6.348], [8.359, 7.922, 9.474], [2.136, 1.535, 12.691], [4.159, 7.566, 12.531], [6.329, 5.384, 13.188], [3.31, 6.178, 12.229], [6.019, 4.172, 6.736], [0.948, 5.666, 8.687], [8.006, 9.382, 10.09], [6.672, 9.829, 9.304], [9.992, 1.498, 7.835], [10.278, 8.436, 12.294], [1.41, 1.772, 5.938], [3.77, 4.095, 10.241], [2.364, 9.515, 6.463], [7.235, 5.285, 6.591], [3.7, 10.045, 13.39], [2.466, 3.241, 10.764], [0.636, 7.736, 10.001], [9.213, 3.533, 11.295], [7.544, 5.879, 12.277], [4.112, 3.984, 8.654], [5.928, 7.349, 8.601], [10.37, 1.303, 6.254], [7.056, 6.092, 10.715], [10.439, 2.776, 12.071], [1.483, 3.366, 7.946], [7.874, 9.382, 11.708], [4.78, 9.64, 11.046], [8.765, 4.797, 12.176], [3.551, 5.632, 10.705], [8.346, 4.826, 5.475], [1.519, 1.441, 20.852], [3.303, 5.324, 22.715], [10.302, 0.073, 22.711], [8.873, 1.365, 20.786], [6.802, 7.851, 22.524], [2.917, 0.787, 15.422], [1.731, 6.626, 12.242], [3.326, 8.037, 20.38], [5.032, 6.76, 20.842], [10.278, 4.191, 18.822], [5.366, 2.29, 17.585], [10.303, 3.85, 24.1], [1.621, 9.19, 20.667], [8.551, 2.556, 24.472], [4.866, 5.253, 16.861], [1.552, 1.187, 22.994], [3.18, 1.432, 18.819], [5.052, 7.809, 24.48], [3.303, 3.849, 24.097], [6.85, 9.504, 18.424], [5.054, 1.186, 22.994], [6.808, 6.635, 18.861], [1.549, 6.687, 20.87], [10.109, 1.593, 15.63], [3.301, 2.598, 22.511], [8.573, 0.201, 19.045], [6.775, 1.189, 19.509], [1.556, 4.996, 24.531], [3.302, 0.071, 22.708], [8.552, 6.442, 23.011], [1.552, 2.556, 24.465], [8.518, 3.976, 20.63], [1.539, 5.44, 19.272], [8.553, 10.253, 24.528], [10.303, 5.326, 22.719], [6.722, 8.034, 20.333], [10.302, 9.106, 24.107], [1.513, 0.134, 19.223], [5.025, 4.012, 20.403], [5.053, 2.555, 24.466], [10.295, 2.601, 22.513], [8.52, 5.425, 19.192], [5.053, 4.995, 24.53], [10.243, 8.1, 20.417], [10.294, 7.853, 22.525], [8.55, 7.81, 24.486], [1.15, 9.97, 16.868], [6.801, 2.599, 22.512], [3.121, 4.176, 18.752], [8.552, 1.189, 22.997], [6.72, 2.927, 20.428], [5.055, 6.438, 23.008], [6.804, 3.848, 24.099], [8.394, 9.162, 20.518], [5.028, 9.266, 20.332], [4.826, 1.497, 20.858], [5.015, 0.356, 19.04], [3.303, 9.104, 24.103], [6.805, 5.324, 22.716], [1.554, 10.251, 24.525], [10.313, 2.807, 20.434], [5.052, 10.251, 24.526], [1.55, 7.81, 24.478], [8.554, 4.997, 24.532], [4.972, 5.416, 18.767], [3.269, 2.845, 20.365], [6.803, 9.104, 24.106], [8.362, 1.858, 17.693], [1.553, 6.439, 23.008], [6.804, 0.071, 22.711], [3.3, 7.849, 22.523], [8.52, 6.657, 20.844], [10.292, 9.598, 19.065], [1.522, 4.011, 20.706], [4.923, 10.22, 16.998], [1.075, 10.127, 14.136], [5.052, 6.642, 15.02], [6.415, 8.449, 15.386], [10.229, 10.296, 15.528], [8.836, 9.839, 16.858], [10.281, 6.676, 18.937], [5.292, 3.635, 13.61], [3.123, 9.665, 16.56], [3.97, 2.913, 14.503], [6.925, 4.084, 18.63], [6.879, 9.812, 16.42], [0.134, 1.668, 18.67], [1.194, 3.7, 16.583], [6.468, 3.622, 15.109], [3.392, 3.102, 16.666], [10.122, 3.006, 17.098], [6.891, 1.048, 15.733], [8.943, 9.496, 14.232], [6.927, 2.804, 16.791], [3.346, 8.15, 15.715], [3.229, 6.674, 18.896], [8.715, 4.136, 16.676]]}, "structure_after_r2SCAN": {"cell_angstrom": [10.5, 10.5, 30.0], "elements": "O Si Si Si O O O Si O O O Si Si O Si O Si Si Si O Si O O Si O O O Si Si O O O O O Si O O Si O O Si O O O O Si O O Si O O O O Si O Si O O O Si Si O O Si O O O O O O O O O O O O O O O Hf O O O Hf O O O Hf O O Hf O Hf O O O O Hf O O O Hf O O Hf O O Hf Hf Hf O O O Hf O Hf O O O O O Hf Hf Hf Hf O O O Hf Hf O O Hf O O O Hf Hf Hf O Hf O O O O O O O Ca O Nb O O Nb Nb O O Nb O O O Ca Nb O O Nb O O O", "tags": "0011110000011011100100011010011000111010011111001101010011111000110111101221211111121212122121112112222112212112212122121212211112221222112122211111111111111111111111111", "positions_angstrom": [[3.377, 3.662, 6.145], [4.443, 4.417, 7.129], [7.284, 6.723, 9.228], [2.236, 0.466, 13.853], [8.024, 7.16, 12.978], [2.676, 9.323, 18.428], [4.053, 10.207, 8.594], [3.452, 9.07, 7.591], [10.32, 10.194, 5.959], [0.429, 7.787, 7.242], [9.6, 4.135, 7.457], [3.636, 9.116, 12.11], [5.19, 10.409, 9.728], [0.727, 4.237, 5.501], [6.184, 2.455, 11.092], [5.487, 1.472, 10.028], [0.992, 7.96, 11.498], [1.226, 7.245, 8.59], [0.24, 4.218, 8.575], [3.66, 5.177, 13.32], [5.361, 7.169, 7.074], [0.87, 9.965, 8.414], [9.397, 2.346, 5.468], [8.667, 8.613, 12.77], [0.845, 1.297, 10.185], [4.699, 8.564, 6.687], [7.762, 2.753, 10.795], [9.644, 3.925, 5.87], [10.428, 0.563, 9.089], [2.153, 9.095, 11.462], [9.131, 10.461, 9.772], [4.219, 6.012, 7.006], [7.773, 5.666, 8.101], [6.551, 6.678, 6.081], [1.286, 2.246, 11.414], [5.076, 3.706, 11.075], [9.957, 3.936, 9.924], [0.819, 9.331, 6.914], [6.02, 2.121, 12.659], [2.749, 7.837, 8.429], [1.814, 3.294, 6.348], [8.342, 7.938, 9.431], [2.013, 1.517, 12.647], [4.054, 7.589, 12.506], [6.195, 5.364, 13.114], [3.208, 6.206, 12.187], [6.019, 4.172, 6.736], [0.948, 5.666, 8.687], [7.972, 9.396, 10.036], [6.629, 9.856, 9.283], [9.992, 1.498, 7.835], [10.175, 8.433, 12.245], [1.41, 1.772, 5.938], [3.717, 4.119, 10.222], [2.364, 9.515, 6.463], [7.235, 5.285, 6.591], [3.518, 10.041, 13.422], [2.413, 3.274, 10.762], [0.583, 7.744, 9.97], [9.144, 3.538, 11.263], [7.442, 5.844, 12.251], [4.112, 3.984, 8.654], [5.928, 7.349, 8.601], [10.37, 1.303, 6.254], [7.02, 6.084, 10.68], [10.361, 2.779, 12.042], [1.483, 3.366, 7.946], [7.769, 9.365, 11.64], [4.714, 9.698, 11.085], [8.671, 4.769, 12.172], [3.486, 5.657, 10.672], [8.346, 4.826, 5.475], [1.059, 1.392, 20.691], [2.83, 5.279, 22.55], [9.829, 0.028, 22.547], [8.408, 1.332, 20.622], [6.329, 7.806, 22.36], [2.611, 0.822, 15.405], [1.634, 6.643, 12.208], [2.874, 7.989, 20.218], [4.57, 6.705, 20.67], [9.829, 4.153, 18.702], [4.913, 2.234, 17.468], [9.83, 3.805, 23.936], [1.18, 9.143, 20.504], [8.078, 2.511, 24.307], [4.422, 5.183, 16.748], [1.08, 1.142, 22.829], [2.745, 1.357, 18.677], [4.579, 7.764, 24.315], [2.83, 3.804, 23.932], [6.479, 9.427, 18.267], [4.581, 1.141, 22.83], [6.346, 6.578, 18.7], [1.078, 6.644, 20.701], [9.744, 1.592, 15.504], [2.828, 2.553, 22.346], [8.13, 0.134, 18.9], [6.332, 1.122, 19.351], [1.083, 4.952, 24.366], [2.83, 0.026, 22.544], [8.08, 6.397, 22.847], [1.079, 2.511, 24.3], [8.052, 3.934, 20.471], [1.078, 5.382, 19.116], [8.08, 10.208, 24.363], [9.83, 5.281, 22.554], [6.283, 7.984, 20.171], [9.829, 9.061, 23.942], [1.074, 0.077, 19.054], [4.57, 3.951, 20.249], [4.58, 2.51, 24.302], [9.822, 2.556, 22.348], [8.067, 5.375, 19.028], [4.58, 4.95, 24.365], [9.794, 8.046, 20.259], [9.821, 7.808, 22.361], [8.077, 7.765, 24.322], [0.781, 9.965, 16.802], [6.328, 2.554, 22.347], [2.662, 4.112, 18.603], [8.079, 1.144, 22.832], [6.27, 2.861, 20.279], [4.582, 6.393, 22.843], [6.331, 3.803, 23.935], [7.944, 9.119, 20.388], [4.594, 9.208, 20.16], [4.385, 1.456, 20.699], [4.575, 0.313, 18.896], [2.83, 9.06, 23.939], [6.332, 5.28, 22.552], [1.081, 10.206, 24.36], [9.862, 2.757, 20.278], [4.579, 10.206, 24.361], [1.077, 7.765, 24.314], [8.082, 4.952, 24.367], [4.5, 5.367, 18.66], [2.802, 2.786, 20.203], [6.33, 9.059, 23.941], [7.96, 1.859, 17.597], [1.08, 6.394, 22.844], [6.331, 0.026, 22.547], [2.827, 7.804, 22.358], [8.056, 6.613, 20.676], [9.843, 9.552, 18.928], [1.068, 3.968, 20.558], [4.551, 10.114, 16.878], [0.85, 10.136, 14.09], [4.766, 6.613, 14.985], [6.12, 8.444, 15.195], [9.914, 10.298, 15.433], [8.462, 9.88, 16.723], [9.816, 6.633, 18.771], [5.111, 3.618, 13.524], [2.748, 9.599, 16.443], [3.742, 2.852, 14.304], [6.462, 4.028, 18.49], [6.496, 9.799, 16.276], [-0.251, 1.656, 18.498], [0.775, 3.75, 16.455], [6.164, 3.682, 15.081], [2.992, 3.125, 16.463], [9.722, 3.011, 16.956], [6.48, 1.048, 15.631], [8.729, 9.472, 14.131], [6.504, 2.786, 16.742], [2.953, 8.076, 15.607], [2.766, 6.621, 18.739], [8.304, 4.144, 16.594]]}, "run_times": ["melt and quench of 2 cells with the learned potential PET-MAD, 64 runs (169 atoms): 3,051 to 6,367 s each on 4 vCPUs (AMD EPYC).", "r²SCAN relaxation, 128 runs (169 atoms): 98 to 828 s each on 16 vCPUs (AMD EPYC, Intel Xeon).", "HSE06 single point, 3 runs (169 atoms): 492 to 898 s each on 16 vCPUs (AMD EPYC, Intel Xeon)."]}